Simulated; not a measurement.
{"formula": "CdP2", "space_group": "P4_32_12", "property": "elastic stiffness", "method": {"name": "r²SCAN, from the stresses under strains of about 1% with the atoms relaxed, at 0 K", "program": "dft", "known_error": "In our tests of r²SCAN on semiconductors and insulators without moments, the bulk modulus was typically 6% from the measured one (167 crystals), and the shear modulus 4%, mostly too high (57)."}, "notes": ["The constants are the independent ones, in Voigt's notation, with x along a and y in the plane of a and b.", "The first three moduli are a polycrystal's, as Hill's means of Reuss's and Voigt's bounds, and they give the sound speeds and the Debye temperature. The hydrostatic bulk modulus is a single crystal's, in the limit of zero pressure. The minimum conductivity is Cahill's estimate of what vibrations alone would carry in the same solid fully disordered, at high temperature, and isn't the crystal's.", "An elastically stable crystal can still have unstable vibrations.", "The remaining notes are on the crystal's structure and ground state.", "The gap in r²SCAN is typically 20 to 30% too narrow, by our tests."], "values": {"bulk_modulus_GPa": 62.2, "shear_modulus_GPa": 30.0, "young_modulus_GPa": 77.5, "poisson_ratio": 0.29, "elastically_stable": true, "elastic_constants_GPa": {"C11": 90.3, "C12": 45.6, "C13": 45.9, "C33": 106, "C44": 31.0, "C66": 41.4}, "density_g_per_cm3": 4.13, "hydrostatic_bulk_modulus_GPa": 62.0, "bulk_modulus_bounds_GPa": [62.0, 62.4], "shear_modulus_bounds_GPa": [29.4, 30.6], "universal_anisotropy_index": 0.22, "bulk_over_shear_modulus": 2.07, "young_moduli_along_x_y_z_GPa": [61.0, 61.0, 75.2], "linear_compressibilities_along_x_y_z_per_TPa": [5.9, 5.9, 4.32], "longitudinal_sound_speed_km_per_s": 4.98, "transverse_sound_speed_km_per_s": 2.7, "mean_sound_speed_km_per_s": 3.01, "debye_temperature_K": 313, "minimum_lattice_thermal_conductivity_W_per_m_K": 0.71}, "measured": ["Measured on CdP2 (α, Pna21): density 4.19 g/cm³ (single crystal, directly measured density).", "Measured on CdP2 (tetragonal): density 4.19 g/cm³."], "structure": {"cell": {"a": 5.318, "c": 19.835}, "sites": [["Cd", "8b", 0.1264, 0.3478, 0.2016], ["P", "8b", 0.0202, 0.0231, 0.6261], ["P", "8b", 0.1925, 0.7147, 0.4348]], "relaxed_in": "r²SCAN", "starting_structure": "a calculated one from the Materials Project"}, "ground_state": {"method": "r²SCAN", "program": "dft", "energy_above_hull_meV_per_atom": 0, "magnetic_order": "none"}, "run_times": {"this_property": ["r²SCAN relaxation in a fixed cell for the elastic constants, 5 runs (24 atoms, 32 k-points): from 32 s (4 steps) to 66 s (5 steps) on 16 vCPUs, summing to 3.9 min."]}}